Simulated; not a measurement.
{"formula": "SrNi4O8", "space_group": "R-3m", "property": "orbital make-up of the electronic states", "method": {"name": "r²SCAN+U (U = 2.4 eV on Ni), with Löwdin's projections of the states", "program": "our DFT code", "known_error": "In our tests on eleven compounds of Cr to Ni, VASP's U, which acts on other orbitals than our DFT code's, gave the d states 1 to 9 points more of the valence edge, in one made the lowest empty state another band's, and moved the d states' centre up by up to 0.4 eV and the anion's p down by up to 0.6 in the five where those were compared, while another choice of orbitals often changes a share by 10 to 60% of itself."}, "notes": ["Our DFT code projects the states on free atoms' orbitals, made orthogonal by Löwdin's method, and our own script averages over energy, so counts and shares are approximate.", "A shell's centre is the mean energy of the middle 80% of its filled states, over all its element's atoms, and its marks are the means around their 10% and 90% points. Its count includes its share of the bonds, so a formally empty shell has one too.", "What a shell has below the lowest energy that is counted, as in the 2s bands of N, O and F, is left out, so its count can be short.", "Energies are from the valence-band top, and states are counted down to −12 eV. A shell may have gaps between its marks, so its centre is a mean and needn't be a level. Weight in a distant band can pull a mark far out, and the centre too.", "The U lowers the filled states of the shell that it acts on and raises the empty ones, so these figures depend on its size.", "The shares of the highest filled and the lowest empty state are means over any states that are degenerate with them. Those within 0.3 eV can differ, since a flatter band nearby can outweigh that state.", "The rest of the states lies in shells that aren't named, such as most elements' outer s, or in no orbital, as between the atoms. Most metals' empty p shells aren't projected on, so their neighbours' counts and shares take in part of that weight.", "The empty d shell of Sr is projected on for the shares, and not for the counts.", "The d shell of Sr is wide enough to take in part of the neighbours' states, so its weight in the filled states can be too high.", "The remaining notes are on the crystal's structure and ground state.", "In our tests on oxides of divalent Mn or Ni, the gap in r²SCAN with a U was mostly too narrow, by up to 1.8 eV.", "r²SCAN+U can choose the wrong magnetic order, or give one to a crystal that really has none."], "caution": "The crystal's structure or ground state is in some doubt; see the notes after the results.", "structure": {"cell": {"a": 5.667, "c": 17.921}, "sites": [["Sr", "3a", 0, 0, 0], ["Ni", "3b", 0, 0, 0.5], ["Ni", "9d", 0.5, 0, 0.5], ["O", "6c", 0, 0, 0.2199], ["O", "18h", 0.1562, 0.8438, 0.1114]], "relaxed_in": "r²SCAN+U (U = 2.4 eV on Ni)", "starting_structure": "a calculated one from the Materials Project"}, "values": {"filled_shells": {"Ni 3d": {"electrons_per_atom": 8.0, "centre_eV": -4.11, "lower_mark_eV": -6.5, "upper_mark_eV": -1.5}, "O 2p": {"electrons_per_atom": 4.9, "centre_eV": -3.79, "lower_mark_eV": -6.5, "upper_mark_eV": -1.5}}, "shares_within_0.3_eV_of_the_valence_band_top_percent": {"O 2p": 62, "Ni 3d": 33, "Sr 4d": 2, "the rest": 3}, "shares_within_0.3_eV_of_the_conduction_band_bottom_percent": {"Ni 3d": 51, "O 2p": 44, "Sr 4d": 2, "the rest": 4}, "shares_of_the_highest_filled_state_percent": {"O 2p": 63, "Ni 3d": 33, "Sr 4d": 1, "the rest": 2}, "shares_of_the_lowest_empty_state_percent": {"Ni 3d": 53, "O 2p": 40, "the rest": 6}}, "ground_state": {"method": "r²SCAN+U", "program": "our DFT code", "energy_above_hull_meV_per_atom": 37, "magnetic_order": "antiferromagnetic"}, "notes_on_the_results": {"notes": ["The remaining notes are on the crystal's structure and ground state.", "Learned potentials relaxed some other structures of this formula and put them higher, and DFT didn't calculate them, so one may still be lower."]}, "run_times": {"this_property": ["Our DFT code, r²SCAN+U single point with density of states, 2 runs (26 atoms, 108 k-points, 726-point k-mesh for the density of states, spin-polarised): 2.0 min each on 16 vCPUs (AMD EPYC).", "Of these, the runs added for the analysis of the shells used 32 vCPU-minutes.", "Of these, the runs added for the analysis of the band edges used 33 vCPU-minutes."]}}